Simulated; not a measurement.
{"material": "amorphous AlN on monolayer WSe₂", "family": "amorphous insulators on monolayer channels", "design": {"channel": "WSe2", "host": "Al", "guest": null, "share": 0.4, "nitrogen": 1}, "what": "one periodic stack of amorphous AlN and monolayer WSe₂, with two interfaces", "formula": "Al85W12H8N87OSe24", "method": "A stack is periodic, with one perfect trigonal prismatic sheet of 12 formula units between the two faces of a film of the insulator. The film was melted and quenched alone by the learned potential PET-MAD, with every mass set to 25 u, and four hydrogens on each face, which extra anions balance (two H₂O in an oxide). Restraints kept it within 21 Å, the anions apart, and each hydrogen on an anion near its face. That potential, with D3's dispersion, laid the sheet on the film and set the stack's height. Then r²SCAN+rVV10 relaxed its atoms for up to about eight steps at Γ, and r²SCAN at one other k-point lined up the sheet and the film's middle by the potentials at their atoms. The insulator's edges are medians over 6 cells of the glass alone, which PET-MAD quenched and r²SCAN relaxed. They are from PBE0 with 1/ε∞ of exact exchange, in one snapshot of PET-MAD's zero-point and 300 K vibrations. The sheet is cut from the 2H crystal, as r²SCAN+rVV10 relaxes that. Its edges are the free sheet's in HSE06, each moved as spin–orbit coupling moves r²SCAN's. The code is our DFT code, but for the crystal, the spin–orbit shifts and the glass's ε∞, which are VASP's.", "check_against_measurements": {"summary": "This method failed its check, against 20 barriers for holes by photoemission on MoS₂ and WS₂ of one or more layers. A change of insulator was 1.31 eV off (root mean square), where 0.5 was allowed and predicting no change gives 1.28. The values were 1.0 eV off, and the worst, one each of TiO₂ and ZnO, 2.5 eV. Three changes of channel on silica were 0.95 eV off, against 0.57. Six conduction edges by internal photoemission were from 0.4 eV too low to 1.4 eV too high. These figures are from before hydrogen was tethered to the anions in the melt. The channel's gap, which the barrier for electrons subtracts, is unchecked, as are the density, the permittivity and the bonds.", "properties": {}}, "caveats": ["The barriers rest on the dipoles of the film's faces, which the potential and the assumed amount of hydrogen set, and the standard errors leave that out. The potential feels no long-range field, and nothing keeps a film unpolarised. So a stack's barriers are for the film's middle, between faces whose own can differ by 2 eV. An insulator that is grown on a sheet may meet it quite differently, and its screening of the sheet's gap isn't included.", "A stack has a gap if r²SCAN gives it over 0.3 eV at its one k-point. The others are averaged in, and the mean is unsound if they are the majority.", "By our own rule, a cell is partly crystallised if its cations' strongest Bragg peak is over half a perfect crystal's. Glassy ones have 0.15 to 0.4 of it, and some lie between.", "The hybrid's gaps of these glasses can miss those of real films by about 2 eV either way. Silica's is 9.9 eV against a measured 8.9 (Afanas'ev and Stesmans, 2000).", "The quick quench leaves defects in some films, such as molecules of water, or silicon with under four anions."], "this_stack": {"electron_barrier_ev": 0.924, "hole_barrier_ev": 0.951, "r2scan_gap_at_one_k_point_ev": 1.107}, "mean_of_all_stacks": {"electron_barrier_ev": 0.89, "hole_barrier_ev": 0.985, "percent_with_a_gap": 100.0}, "partly_crystallised": false, "strongest_bragg_peak_of_the_cations": 0.397, "closest_pair_across_without_hydrogen": {"atoms": "Se–Al", "angstrom": 2.51}, "hydrogens_on_no_anion": 0, "oxygens_with_two_or_more_hydrogens": 0, "quench_ps": 14.4, "structure_from_learned_potential": {"lattice_angstrom": [[11.424, 0.0, 0.0], [-5.712, 9.894, 0.0], [0.0, 0.0, 26.645]], "sites_fractional": [["W", 0.1736, 0.7222, 0.0619], ["Se", 0.8425, 0.3904, 0.9983], ["Se", 0.8393, 0.3887, 0.1233], ["W", 0.3406, 0.0557, 0.0603], ["Se", 0.0077, 0.723, 0.999], ["Se", 0.007, 0.7223, 0.1239], ["W", 0.1739, 0.2274, 0.0605], ["Se", 0.8398, 0.8885, 0.9994], ["Se", 0.8395, 0.8886, 0.1249], ["W", 0.3408, 0.5559, 0.0618], ["Se", 0.0054, 0.2232, 0.9994], ["Se", 0.0065, 0.2232, 0.1242], ["W", 0.5076, 0.8883, 0.0615], ["Se", 0.1741, 0.5559, 0.9997], ["Se", 0.1744, 0.5563, 0.1247], ["W", 0.5071, 0.3914, 0.0598], ["Se", 0.172, 0.056, 0.9985], ["Se", 0.1742, 0.0621, 0.1208], ["W", 0.674, 0.7222, 0.0618], ["Se", 0.34, 0.391, 0.9979], ["Se", 0.3413, 0.3897, 0.1238], ["W", 0.8397, 0.0551, 0.0622], ["Se", 0.5078, 0.7214, 0.9991], ["Se", 0.5075, 0.7227, 0.1241], ["W", 0.6749, 0.2228, 0.0601], ["Se", 0.3405, 0.8865, 0.9996], ["Se", 0.3414, 0.8904, 0.1234], ["W", 0.8405, 0.5561, 0.0612], ["Se", 0.5075, 0.2225, 0.9975], ["Se", 0.507, 0.2244, 0.12], ["W", 0.0052, 0.8884, 0.0619], ["Se", 0.6753, 0.5578, 0.9981], ["Se", 0.6729, 0.5545, 0.1236], ["W", 0.0074, 0.39, 0.0618], ["Se", 0.6735, 0.0542, 0.9989], ["Se", 0.6726, 0.0565, 0.1239], ["N", 0.3367, 0.1402, 0.492], ["N", 0.4144, 0.313, 0.3874], ["N", 0.6185, 0.9737, 0.479], ["N", 0.8179, 0.0456, 0.6797], ["Al", 0.6153, 0.4713, 0.5474], ["Al", 0.2418, 0.5082, 0.4707], ["N", 0.9848, 0.6098, 0.5086], ["Al", 0.5696, 0.4664, 0.3544], ["N", 0.3308, 0.5033, 0.6227], ["N", 0.0685, 0.6938, 0.606], ["Al", 0.419, 0.0487, 0.6459], ["Al", 0.2238, 0.9629, 0.7464], ["N", 0.2995, 0.8612, 0.4847], ["Al", 0.6885, 0.2367, 0.2747], ["Al", 0.4627, 0.253, 0.7723], ["N", 0.4909, 0.2795, 0.8437], ["N", 0.3976, 0.6511, 0.2572], ["N", 0.8199, 0.9394, 0.5379], ["Al", 0.02, 0.2294, 0.8627], ["Al", 0.738, 0.747, 0.3712], ["N", 0.5963, 0.9301, 0.7398], ["N", 0.3381, 0.7808, 0.7858], ["Al", 0.7747, 0.0856, 0.7431], ["N", 0.5542, 0.4799, 0.2828], ["Al", 0.1462, 0.0362, 0.6643], ["N", 0.4208, 0.6483, 0.4526], ["Al", 0.4992, 0.6486, 0.8669], ["Al", 0.9496, 0.4386, 0.4693], ["Al", 0.4675, 0.5098, 0.7473], ["N", 0.8218, 0.2616, 0.7182], ["N", 0.9816, 0.455, 0.3407], ["N", 0.0567, 0.7346, 0.4037], ["N", 0.3857, 0.4637, 0.8793], ["Al", 0.39, 0.6389, 0.381], ["Al", 0.2727, 0.3172, 0.5986], ["Al", 0.3796, 0.3068, 0.4617], ["N", 0.1471, 0.1725, 0.8473], ["Al", 0.7999, 0.4176, 0.3618], ["Al", 0.2339, 0.9663, 0.5281], ["N", 0.4884, 0.7721, 0.5521], ["N", 0.6773, 0.082, 0.5817], ["Al", 0.5746, 0.6125, 0.4457], ["Al", 0.8332, 0.8926, 0.6671], ["N", 0.3956, 0.6053, 0.7149], ["Al", 0.4324, 0.5446, 0.2951], ["N", 0.3502, 0.3312, 0.7662], ["Al", 0.2585, 0.5054, 0.894], ["N", 0.9894, 0.9538, 0.631], ["N", 0.0521, 0.3604, 0.2568], ["N", 0.8486, 0.0968, 0.888], ["N", 0.5343, 0.1866, 0.2351], ["Al", 0.4626, 0.8124, 0.4857], ["N", 0.9292, 0.2688, 0.4989], ["N", 0.0409, 0.8957, 0.5278], ["Al", 0.956, 0.8446, 0.752], ["Al", 0.1698, 0.6741, 0.7531], ["N", 0.5555, 0.6487, 0.7938], ["N", 0.3059, 0.9406, 0.8773], ["N", 0.1039, 0.2135, 0.5589], ["N", 0.8229, 0.7452, 0.7061], ["N", 0.1005, 0.3346, 0.7047], ["Al", 0.134, 0.7122, 0.464], ["Al", 0.9314, 0.8988, 0.2883], ["N", 0.5869, 0.9721, 0.366], ["Al", 0.386, 0.0354, 0.4521], ["N", 0.798, 0.5958, 0.807], ["N", 0.0174, 0.0694, 0.2505], ["Al", 0.7111, 0.9948, 0.3214], ["N", 0.0859, 0.7918, 0.7669], ["Al", 0.1633, 0.076, 0.2165], ["O", 0.0815, 0.6597, 0.8644], ["Al", 0.4825, 0.9667, 0.7785], ["N", 0.0908, 0.2175, 0.3506], ["N", 0.2874, 0.4739, 0.3433], ["Al", 0.6558, 0.345, 0.4694], ["Al", 0.8966, 0.8939, 0.4815], ["N", 0.0729, 0.971, 0.3388], ["Al", 0.9831, 0.5446, 0.6534], ["N", 0.2968, 0.7203, 0.3543], ["N", 0.8847, 0.8974, 0.8087], ["Al", 0.6269, 0.0607, 0.4238], ["N", 0.3873, 0.9129, 0.2807], ["N", 0.8134, 0.4444, 0.4316], ["Al", 0.2314, 0.792, 0.6508], ["Al", 0.1564, 0.9011, 0.3736], ["N", 0.6524, 0.3239, 0.5397], ["N", 0.1179, 0.6547, 0.2548], ["Al", 0.9495, 0.7212, 0.558], ["Al", 0.0977, 0.3772, 0.3275], ["N", 0.6224, 0.2891, 0.3313], ["N", 0.5729, 0.2316, 0.6504], ["N", 0.1223, 0.5468, 0.439], ["N", 0.1821, 0.5127, 0.5392], ["Al", 0.4974, 0.6161, 0.6589], ["N", 0.8185, 0.5095, 0.6775], ["Al", 0.4561, 0.2049, 0.5491], ["Al", 0.9957, 0.0144, 0.569], ["Al", 0.747, 0.5536, 0.7367], ["Al", 0.1546, 0.1365, 0.3057], ["Al", 0.9381, 0.1759, 0.2513], ["Al", 0.3448, 0.6101, 0.5713], ["Al", 0.981, 0.3478, 0.7569], ["Al", 0.7582, 0.0648, 0.5235], ["Al", 0.4809, 0.1931, 0.3763], ["N", 0.9297, 0.1817, 0.7947], ["N", 0.447, 0.351, 0.5794], ["N", 0.3794, 0.0304, 0.5756], ["N", 0.1047, 0.0466, 0.7377], ["Al", 0.7108, 0.254, 0.5927], ["Al", 0.9812, 0.6497, 0.8094], ["N", 0.8093, 0.3543, 0.855], ["Al", 0.4858, 0.2996, 0.2686], ["Al", 0.0594, 0.7675, 0.2365], ["N", 0.6801, 0.7579, 0.8814], ["Al", 0.116, 0.6128, 0.3752], ["N", 0.1865, 0.9341, 0.2167], ["Al", 0.7283, 0.7108, 0.8209], ["N", 0.6387, 0.3669, 0.7554], ["Al", 0.2944, 0.7283, 0.2777], ["Al", 0.989, 0.4871, 0.27], ["Al", 0.7633, 0.5734, 0.2804], ["Al", 0.4774, 0.7431, 0.7616], ["N", 0.5839, 0.0594, 0.8345], ["N", 0.749, 0.6429, 0.577], ["Al", 0.3462, 0.3205, 0.8416], ["Al", 0.476, 0.3317, 0.6487], ["N", 0.1569, 0.624, 0.6856], ["Al", 0.0273, 0.3277, 0.5596], ["N", 0.8056, 0.433, 0.255], ["Al", 0.6141, 0.927, 0.6677], ["Al", 0.7995, 0.9246, 0.8658], ["Al", 0.0752, 0.5829, 0.5587], ["N", 0.5575, 0.4552, 0.4774], ["N", 0.5647, 0.1788, 0.4354], ["Al", 0.3541, 0.0252, 0.2475], ["Al", 0.7494, 0.6183, 0.6496], ["Al", 0.9229, 0.2363, 0.6671], ["Al", 0.2576, 0.331, 0.3844], ["N", 0.2776, 0.2266, 0.6583], ["Al", 0.208, 0.2509, 0.7192], ["Al", 0.2748, 0.76, 0.8545], ["N", 0.3891, 0.0658, 0.7746], ["N", 0.3398, 0.0077, 0.3831], ["Al", 0.7546, 0.175, 0.8513], ["N", 0.9807, 0.0501, 0.4454], ["Al", 0.7094, 0.3251, 0.7004], ["N", 0.2471, 0.9521, 0.677], ["N", 0.5685, 0.5071, 0.6812], ["Al", 0.6764, 0.7947, 0.572], ["Al", 0.2322, 0.5108, 0.6818], ["N", 0.5536, 0.6248, 0.3715], ["Al", 0.6888, 0.3956, 0.825], ["Al", 0.4512, 0.1018, 0.8459], ["Al", 0.498, 0.9442, 0.5775], ["N", 0.36, 0.6863, 0.8862], ["N", 0.0819, 0.3944, 0.8866], ["Al", 0.0623, 0.2085, 0.4814], ["N", 0.7762, 0.1343, 0.2769], ["Al", 0.9795, 0.0409, 0.3784], ["N", 0.6452, 0.7877, 0.6403], ["N", 0.7805, 0.7359, 0.4404], ["Al", 0.4108, 0.9098, 0.3472], ["N", 0.2327, 0.3427, 0.4547], ["N", 0.0326, 0.5165, 0.785], ["Al", 0.8659, 0.6328, 0.4188], ["N", 0.9329, 0.3667, 0.6117], ["N", 0.4397, 0.8933, 0.644], ["N", 0.3023, 0.1811, 0.2652], ["Al", 0.0187, 0.0742, 0.7934], ["N", 0.7673, 0.5774, 0.354], ["Al", 0.9954, 0.4688, 0.8562], ["N", 0.8141, 0.913, 0.3371], ["N", 0.8923, 0.7404, 0.2579], ["H", 0.4524, 0.6918, 0.2255], ["H", 0.8001, 0.4383, 0.2167], ["H", 0.5561, 0.2016, 0.1978], ["H", 0.1364, 0.4049, 0.2347], ["H", 0.2139, 0.9341, 0.8751], ["H", 0.8321, 0.0953, 0.9256], ["H", 0.3223, 0.9381, 0.915], ["H", 0.1421, 0.1057, 0.874]]}, "structure_after_r2scan": {"lattice_angstrom": [[11.424, 0.0, 0.0], [-5.712, 9.894, 0.0], [0.0, 0.0, 26.645]], "sites_fractional": [["W", 0.1498, 0.7757, 0.0603], ["Se", 0.8175, 0.4441, 0.9966], ["Se", 0.8156, 0.4434, 0.1214], ["W", 0.3198, 0.1116, 0.0599], ["Se", 0.984, 0.7772, 0.997], ["Se", 0.9822, 0.7726, 0.1229], ["W", 0.1481, 0.2792, 0.0604], ["Se", 0.8164, 0.9397, 0.9992], ["Se", 0.8148, 0.941, 0.1235], ["W", 0.3176, 0.6133, 0.0601], ["Se", 0.9821, 0.2767, 0.9977], ["Se", 0.9818, 0.2769, 0.1238], ["W", 0.4869, 0.9424, 0.0592], ["Se", 0.1505, 0.6106, 0.9968], ["Se", 0.1507, 0.6106, 0.1234], ["W", 0.4833, 0.4446, 0.059], ["Se", 0.1492, 0.1101, 0.9984], ["Se", 0.1522, 0.113, 0.1214], ["W", 0.6478, 0.7738, 0.0605], ["Se", 0.3139, 0.4449, 0.9975], ["Se", 0.3178, 0.4461, 0.1226], ["W", 0.8176, 0.1099, 0.0607], ["Se", 0.4846, 0.7758, 0.9961], ["Se", 0.4837, 0.7775, 0.1234], ["W", 0.6491, 0.2767, 0.0589], ["Se", 0.3182, 0.9433, 0.9986], ["Se", 0.3212, 0.9432, 0.1217], ["W", 0.8154, 0.6104, 0.0593], ["Se", 0.483, 0.2776, 0.9957], ["Se", 0.4843, 0.2804, 0.1216], ["W", 0.9828, 0.9405, 0.0613], ["Se", 0.6491, 0.6101, 0.9959], ["Se", 0.6488, 0.6081, 0.1229], ["W", 0.9844, 0.444, 0.0601], ["Se", 0.6524, 0.1105, 0.9966], ["Se", 0.6503, 0.1104, 0.1222], ["N", 0.3415, 0.1312, 0.4933], ["N", 0.4185, 0.3045, 0.3873], ["N", 0.631, 0.9585, 0.4752], ["N", 0.8217, 0.0293, 0.6801], ["Al", 0.6204, 0.4607, 0.548], ["Al", 0.2462, 0.5, 0.4704], ["N", 0.9926, 0.6025, 0.5091], ["Al", 0.5759, 0.4459, 0.3521], ["N", 0.338, 0.4917, 0.6229], ["N", 0.0762, 0.6824, 0.6069], ["Al", 0.4258, 0.0366, 0.6469], ["Al", 0.2318, 0.9474, 0.7465], ["N", 0.3061, 0.8527, 0.4851], ["Al", 0.6841, 0.2351, 0.2768], ["Al", 0.4704, 0.2367, 0.7724], ["N", 0.4974, 0.262, 0.8438], ["N", 0.4171, 0.6622, 0.262], ["N", 0.8263, 0.9284, 0.5383], ["Al", 0.0259, 0.2144, 0.8611], ["Al", 0.7391, 0.7363, 0.3701], ["N", 0.605, 0.9132, 0.7431], ["N", 0.3443, 0.7626, 0.7867], ["Al", 0.7841, 0.0705, 0.7444], ["N", 0.5585, 0.4744, 0.2812], ["Al", 0.1526, 0.0209, 0.6646], ["N", 0.4253, 0.6386, 0.4523], ["Al", 0.5077, 0.6304, 0.8671], ["Al", 0.956, 0.4326, 0.4698], ["Al", 0.4757, 0.4928, 0.7478], ["N", 0.8281, 0.2459, 0.7199], ["N", 0.9865, 0.4512, 0.3411], ["N", 0.0596, 0.7298, 0.4038], ["N", 0.396, 0.446, 0.88], ["Al", 0.3912, 0.6335, 0.3814], ["Al", 0.2782, 0.3042, 0.5992], ["Al", 0.3841, 0.2971, 0.4619], ["N", 0.1539, 0.1555, 0.848], ["Al", 0.808, 0.4122, 0.3634], ["Al", 0.2409, 0.9566, 0.5292], ["N", 0.4967, 0.7629, 0.5524], ["N", 0.6828, 0.0722, 0.5787], ["Al", 0.5772, 0.6016, 0.4446], ["Al", 0.84, 0.8779, 0.6677], ["N", 0.4028, 0.5887, 0.7161], ["Al", 0.4494, 0.5517, 0.3003], ["N", 0.3568, 0.314, 0.7665], ["Al", 0.2675, 0.4862, 0.8943], ["N", 0.996, 0.9401, 0.631], ["N", 0.0526, 0.3542, 0.2578], ["N", 0.8543, 0.0838, 0.888], ["N", 0.5295, 0.1873, 0.2346], ["Al", 0.4713, 0.8033, 0.4856], ["N", 0.938, 0.2625, 0.4982], ["N", 0.0475, 0.8853, 0.5278], ["Al", 0.964, 0.8289, 0.7525], ["Al", 0.1757, 0.6574, 0.7537], ["N", 0.5635, 0.6319, 0.795], ["N", 0.3017, 0.9205, 0.874], ["N", 0.1093, 0.2034, 0.5594], ["N", 0.8303, 0.7302, 0.7068], ["N", 0.107, 0.3196, 0.7041], ["Al", 0.1392, 0.7069, 0.4636], ["Al", 0.9287, 0.8928, 0.288], ["N", 0.5844, 0.9696, 0.3645], ["Al", 0.3886, 0.0265, 0.4527], ["N", 0.8059, 0.5804, 0.8079], ["N", 0.0083, 0.0621, 0.2507], ["Al", 0.7071, 0.9855, 0.3207], ["N", 0.0937, 0.7761, 0.7676], ["Al", 0.1494, 0.0698, 0.214], ["O", 0.0873, 0.6421, 0.8652], ["Al", 0.4889, 0.9489, 0.7805], ["N", 0.0922, 0.2124, 0.3511], ["N", 0.2913, 0.4691, 0.3435], ["Al", 0.6611, 0.3361, 0.4701], ["Al", 0.9009, 0.8839, 0.4814], ["N", 0.074, 0.9659, 0.337], ["Al", 0.9892, 0.5274, 0.6529], ["N", 0.2991, 0.7163, 0.3542], ["N", 0.8921, 0.8817, 0.8093], ["Al", 0.6308, 0.0521, 0.4234], ["N", 0.3747, 0.9111, 0.2812], ["N", 0.8189, 0.4393, 0.4327], ["Al", 0.2375, 0.7778, 0.6519], ["Al", 0.1573, 0.8974, 0.3733], ["N", 0.6589, 0.3151, 0.5402], ["N", 0.1207, 0.6506, 0.2544], ["Al", 0.9554, 0.7115, 0.559], ["Al", 0.1034, 0.3739, 0.3279], ["N", 0.6343, 0.2893, 0.3364], ["N", 0.5797, 0.2181, 0.6512], ["N", 0.1283, 0.5414, 0.4388], ["N", 0.1906, 0.5057, 0.5396], ["Al", 0.5043, 0.6006, 0.6598], ["N", 0.8261, 0.4949, 0.6781], ["Al", 0.4624, 0.1938, 0.5498], ["Al", 0.002, 0.0037, 0.5694], ["Al", 0.7564, 0.5403, 0.7375], ["Al", 0.15, 0.1319, 0.304], ["Al", 0.9322, 0.1704, 0.2537], ["Al", 0.3532, 0.6002, 0.572], ["Al", 0.9897, 0.3321, 0.757], ["Al", 0.7638, 0.0523, 0.5221], ["Al", 0.4866, 0.1853, 0.3775], ["N", 0.9427, 0.1654, 0.7936], ["N", 0.4531, 0.3396, 0.5802], ["N", 0.3868, 0.0191, 0.5765], ["N", 0.1122, 0.0297, 0.7379], ["Al", 0.7182, 0.2429, 0.5924], ["Al", 0.9888, 0.6345, 0.8104], ["N", 0.8148, 0.3394, 0.8577], ["Al", 0.4697, 0.3033, 0.2564], ["Al", 0.0637, 0.7667, 0.2387], ["N", 0.6889, 0.7442, 0.8825], ["Al", 0.1197, 0.6084, 0.3755], ["N", 0.18, 0.9321, 0.2129], ["Al", 0.7377, 0.6965, 0.8217], ["N", 0.6465, 0.354, 0.7564], ["Al", 0.298, 0.7257, 0.2782], ["Al", 0.9919, 0.4824, 0.2704], ["Al", 0.7676, 0.567, 0.2803], ["Al", 0.4835, 0.7252, 0.7633], ["N", 0.5859, 0.04, 0.8377], ["N", 0.756, 0.6312, 0.5779], ["Al", 0.3525, 0.3026, 0.8417], ["Al", 0.4833, 0.318, 0.6492], ["N", 0.1637, 0.609, 0.6859], ["Al", 0.0315, 0.3176, 0.5602], ["N", 0.808, 0.4268, 0.2556], ["Al", 0.6179, 0.9077, 0.6712], ["Al", 0.8044, 0.9111, 0.8648], ["Al", 0.0916, 0.5842, 0.5572], ["N", 0.5621, 0.4457, 0.4776], ["N", 0.5678, 0.1681, 0.4372], ["Al", 0.3469, 0.0243, 0.2458], ["Al", 0.7561, 0.6032, 0.6502], ["Al", 0.9259, 0.2204, 0.6674], ["Al", 0.2631, 0.3248, 0.3842], ["N", 0.284, 0.2116, 0.6585], ["Al", 0.2142, 0.236, 0.7192], ["Al", 0.2813, 0.7413, 0.8553], ["N", 0.3981, 0.0497, 0.7745], ["N", 0.34, 0.0025, 0.3843], ["Al", 0.7519, 0.1593, 0.8571], ["N", 0.9879, 0.0408, 0.4454], ["Al", 0.7165, 0.3106, 0.7013], ["N", 0.254, 0.9378, 0.6774], ["N", 0.5756, 0.4924, 0.6818], ["Al", 0.6828, 0.7856, 0.5729], ["Al", 0.2397, 0.4966, 0.6824], ["N", 0.5545, 0.6153, 0.3689], ["Al", 0.6953, 0.3807, 0.8259], ["Al", 0.453, 0.0832, 0.8461], ["Al", 0.5058, 0.9334, 0.5792], ["N", 0.3673, 0.6677, 0.8875], ["N", 0.0906, 0.379, 0.8868], ["Al", 0.069, 0.2002, 0.4814], ["N", 0.7686, 0.1279, 0.2771], ["Al", 0.9804, 0.0341, 0.3783], ["N", 0.6508, 0.7729, 0.6414], ["N", 0.7815, 0.7262, 0.4397], ["Al", 0.4079, 0.9058, 0.3471], ["N", 0.2385, 0.3347, 0.4546], ["N", 0.0385, 0.4996, 0.7858], ["Al", 0.8687, 0.6265, 0.4185], ["N", 0.9339, 0.3476, 0.6134], ["N", 0.4478, 0.8806, 0.6456], ["N", 0.2919, 0.1798, 0.26], ["Al", 0.0289, 0.0575, 0.7939], ["N", 0.772, 0.5717, 0.3536], ["Al", 0.0023, 0.453, 0.8569], ["N", 0.8123, 0.9055, 0.3373], ["N", 0.8942, 0.735, 0.258], ["H", 0.4744, 0.7047, 0.231], ["H", 0.8036, 0.4325, 0.2173], ["H", 0.5608, 0.1943, 0.1984], ["H", 0.1335, 0.3923, 0.2341], ["H", 0.211, 0.9107, 0.8638], ["H", 0.8438, 0.0818, 0.926], ["H", 0.2998, 0.9202, 0.9122], ["H", 0.1495, 0.0921, 0.876]]}, "definitions": "The barrier for holes is the channel's valence edge less the insulator's, and that for electrons is the insulator's conduction edge less the channel's. By our own rule, the glass's valence edge passes over one filled level for every 20 anions, which in oxides usually puts it 0.2 to 0.7 eV under the highest, and with nitrogen can put it further. Its conduction edge passes over up to as many empty levels that are spread over fewer than ten atoms.", "run_times": ["r²SCAN and HSE06 on the channel in our DFT code, 2 runs (3 to 12 atoms): 24 to 45 s each on 16 vCPUs (AMD EPYC, Intel Xeon).", "melt, quench and vibrations of the glass with PET-MAD, 6 runs (142 atoms): 3,089 to 3,964 s each on 4 vCPUs (AMD EPYC).", "r²SCAN relaxation of the glass in our DFT code, 6 runs (142 atoms): 77 to 174 s each on 16 vCPUs (AMD EPYC, Intel Xeon).", "levels of the glass in our DFT code, once with HSE06 and twice with dielectric-dependent PBE0, 6 runs (142 atoms): 147 to 551 s each on 16 vCPUs (AMD EPYC, Intel Xeon).", "melt and quench of the film with PET-MAD, 16 runs (181 atoms): 1,094 to 1,761 s each on 4 vCPUs (Intel Xeon).", "relaxation of the sheet on the film with PET-MAD and D3, 16 runs (217 atoms): 174 to 1,073 s each on 4 vCPUs (AMD EPYC, Intel Xeon).", "r²SCAN+rVV10 relaxation of the stack in our DFT code, 16 runs (217 atoms): 68 to 181 s each on 16 vCPUs (AMD EPYC, Intel Xeon)."]}